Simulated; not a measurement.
{"formula": "La8Rh2C", "space_group": "C2/m", "property": "relaxed structure and formation energy", "method": {"name": "r²SCAN", "program": "dft", "known_error": "On alloys and other crystals with few anions or none in our tests, it missed measured formation enthalpies by 0.05 eV per atom and volumes by 1.5% on average. Its competing phases and elements may have used any of our builds. Put on one zero, their energies agreed within 0.13 meV per atom in nine of ten, but about one magnetic run in fifty ended in another state."}, "notes": ["The hull is built from a list of measured and predicted phases of these elements, in the same method. Most of those were relaxed by a learned potential and then loosely by DFT, which in a few left the potential's cell as it was.", "In our tests the cohesive energies of 22 transition metals missed by 0.4 eV per atom on average, and a compound carries its elements' errors in proportion.", "The states at the Fermi level are averaged over about 0.1 eV.", "A label such as La1 counts that element's sites, in the structure's order.", "The formation energy is relative to double hcp La, fcc Rh and graphite.", "Our list of phases has no other structure of this formula, so none was compared."], "caution": "Some of these results are doubtful; see the notes after them.", "values": {"formation_energy_eV_per_atom": -0.351, "energy_above_hull_meV_per_atom": 57, "cohesive_energy_eV_per_atom": 4.89, "band_gap_eV": 0.0, "states_at_fermi_level_per_eV_per_atom": 0.9, "unenhanced_sommerfeld_coefficient_mJ_per_K2_per_mol_of_atoms": 2.12, "density_g_per_cm3": 6.47, "volume_Å3_per_atom": 31.01, "magnetic_order": "ferrimagnetic", "kind_of_order_is_decided_in_this_method": true, "net_moment_μB_per_formula_unit": 0.59, "dimensions_of_bonding": 3, "is_polar": false, "nearest_neighbours_Å": {"La–C": 2.64, "La–Rh": 2.8}, "neighbours": {"La1": "2 Rh at 2.80 Å (88° apart) and 11 La at 3.56 to 3.94 Å", "La2": "1 C at 2.65 Å, 2 Rh at 3.00 Å and 8 La at 3.72 to 3.94 Å", "La3": "2 Rh at 3.00 Å (81° apart) and 8 La at 3.56 to 3.88 Å [1 more Rh at 3.82 Å]", "La4": "2 C at 2.64 Å (95° apart), 1 Rh at 3.51 Å and 11 La at 3.57 to 3.93 Å", "Rh": "7 La (2 at 2.80, 4 at 3.00 and 1 at 3.51 Å)", "C": "6 La (4 at 2.64 and 2 at 2.65 Å) [CLa₆ octahedron, angles 85 to 95°]"}, "shortest_distances_of_other_pairs_Å": {"Rh–Rh": 3.87}, "lowest_mixture_of_other_formulas": [{"formula": "La7Rh3", "space_group": "P6_3mc", "share_of_atoms": 0.606, "formation_energy_eV_per_atom": -0.572, "structure_is_from": "the Materials Project"}, {"formula": "La2C", "space_group": "R-3m", "share_of_atoms": 0.273, "formation_energy_eV_per_atom": -0.223, "structure_is_by_analogy": true}, {"formula": "La", "share_of_atoms": 0.121}], "energy_above_that_mixture_meV_per_atom": 57}, "structure": {"cell": {"a": 19.521, "b": 3.873, "c": 9.029, "beta": 92.18}, "sites": [["La", "4i", 0.1004, 0, 0.5337], ["La", "4i", 0.1342, 0, 0.9664], ["La", "4i", 0.2736, 0, 0.6712], ["La", "4i", 0.4852, 0, 0.8035], ["Rh", "4i", 0.3403, 0, 0.2786], ["C", "2a", 0, 0, 0]], "relaxed_in": "r²SCAN", "before_relaxation": {"source": "a calculated one from the Alexandria database", "space_group": "C2/m", "cell": {"a": 18.961, "b": 3.869, "c": 9.068, "beta": 93.02}, "sites": [["La", "4i", 0.0979, 0, 0.5364], ["La", "4i", 0.1382, 0, 0.9714], ["La", "4i", 0.2772, 0, 0.665], ["La", "4i", 0.4843, 0, 0.8044], ["Rh", "4i", 0.3383, 0, 0.2702], ["C", "2a", 0, 0, 0]]}}, "notes_on_the_results": {"notes": ["DFT reaches this structure both by itself and after a learned potential has taken the relaxation's first steps. No distortion of lower symmetry was looked for, except any that an order of spins or orbitals brings, so the crystal may be unstable against one.", "DFT often gives a metal weak moments that the real one lacks, so this one's may not be real."]}, "run_times": {"relaxation_and_ground_state": ["The learned potential PET-MAD, first guess at the structure, which DFT may not use (11 atoms): 17 s on 4 vCPUs (AMD EPYC).", "r²SCAN single point, 3 runs (11 atoms): from 34 s (108 k-points, light settings) to 72 s (36 k-points, spin-polarised) on 4 vCPUs, summing to 2.6 min.", "r²SCAN single point, 11 runs (11 atoms): from 14 s (270 k-points) to 1.7 min (270 k-points, spin-polarised) on 16 vCPUs, summing to 6.8 min.", "r²SCAN relaxation, 3 runs (11 atoms): from 21 s (120 k-points, 6 steps) to 78 s (120 k-points, spin-polarised, 8 steps) on 16 vCPUs (AMD EPYC), summing to 2.1 min.", "r²SCAN single point with band energies (11 atoms, 270 k-points, bands at 204 k-points, spin-polarised): 65 s on 16 vCPUs (AMD EPYC).", "Together these used 2.8 vCPU-hours."]}}